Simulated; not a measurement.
{"formula": "CaGdCuS3", "space_group": "Cmcm", "property": "band gap", "method": {"name": "HSE06, without phonons or spin–orbit coupling", "program": "dft", "known_error": "In our tests on 80 compounds of Cu or Ag, HSE06 missed the measured gap by 0.35 eV on average, and was usually too narrow."}, "notes": ["HSE06 with spin–orbit coupling isn't set up here for magnets.", "Coordinates of k are in the reciprocal axes of the conventional cell.", "The remaining notes are on the crystal's structure and ground state.", "r²SCAN can choose the wrong magnetic order, or give one to a crystal that really has none."], "caution": "The crystal's structure or ground state is in some doubt; see the notes after the results.", "structure": {"cell": {"a": 3.865, "b": 12.571, "c": 10.37}, "sites": [["Ca", "4c", 0, 0.2461, 0.25], ["Gd", "4a", 0, 0, 0], ["Cu", "4c", 0, 0.5231, 0.25], ["S", "4c", 0, 0.9145, 0.25], ["S", "8f", 0, 0.3591, 0.5791]], "relaxed_in": "r²SCAN", "starting_structure": "a calculated one from the Alexandria database"}, "values": {"band_gap_eV": 2.12, "gap_type": "indirect", "valence_top_at": "Γ", "conduction_bottom_at": "zone-boundary point k = (0, 1, 0)", "least_direct_gap_eV": 2.4, "least_direct_gap_at": "zone-boundary point k = (0, 1, 0)", "band_gap_with_spin_orbit_eV": null}, "ground_state": {"method": "r²SCAN", "program": "dft", "energy_above_hull_meV_per_atom": 8, "band_gap_eV": 1.5, "magnetic_order": "antiferromagnetic", "kind_of_order_is_decided_in_this_method": false}, "notes_on_the_results": {"notes": ["The remaining notes are on the crystal's structure and ground state.", "The magnetic order is undecided, since the lowest states are too close to rank with confidence.", "The gap depends on the order: in r²SCAN and on the same k-points, another state, with a net moment of 7.0 μB per formula unit, has a gap that is 0.23 eV narrower."]}, "run_times": {"this_property": ["HSE06 single point with band energies (12 atoms, 24 k-points, bands at 2 k-points, spin-polarised): 43 s on 16 vCPUs (Intel Xeon)."]}}